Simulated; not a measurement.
{"molecule": "Mo(NtBu)Me", "what": "How (tert-butylimido)(methyl)molybdenum ionises, takes up an electron and breaks into ions, in the gas", "formula": "C5H12MoN", "ligands": {"NtBu": "tert-butylimido", "Me": "methyl"}, "about": "Each species is calculated as one molecule in vacuum, in its lowest form found. Molecules are chosen to fill series, and some have never been made.", "series": ["The ions of Mo(NtBu)X, in the gas", "The ions of Mo(NtBu)ₙMe, in the gas", "The ions of Mo(NtBu)Meₙ, in the gas", "Ions by the loss of NtBu from Mo(NtBu)X, in the gas", "Ions by the loss of NtBu from Mo(NtBu)Meₙ, in the gas", "Ions by the loss of X from Mo(NtBu)X, in the gas", "Ions by the loss of Me from Mo(NtBu)ₙMe, in the gas"], "method": {"program": "PySCF 2.15.1, with density fitting. Our own code converges most of its orbitals, by direct minimisation, moves the atoms, and does some of its sums in a faster order.", "structures": "Relaxed in ωB97X-D3(BJ) and def2-TZVP (def2-SVP on C and H past 12 atoms), with core potentials beyond Kr, and with diffuse s and p functions for an anion. Differences of its forces gave the harmonic vibrations. Hirshfeld's charges and spins rest on spherical, spin-restricted Hartree–Fock atoms in their ground configurations, with fractional fillings.", "search": "A neutral's shapes, conformers and spins were searched with the learned potential OrbMol-v2, and then with DFT. Each ion was relaxed in its likely spins, first in def2-SVP, from the neutral's structure, from forms that the potential proposed and, with up to 8 atoms, from stretched and bent ones. It's the lowest form that any start reached, even if its bonds changed. Other isomers weren't searched for, and may lie lower.", "energies": "Differences of single points on those structures, with all electrons and scalar relativity (X2C), in x2c-TZVPPall with diffuse s, p and d functions (on H, x2c-TZVPall with a diffuse s). Each electronic state is the lowest found in ωB97X-D3(BJ), and the other methods start from it. Open shells are unrestricted, and so is a singlet where that was found to lower it. The main method is ωB97M-V, whose VV10 term is added after convergence, and B2GP-PLYP is a double hybrid. Each species has the spin that is lowest in ωB97M-V, unless all three other functionals put another lower. PBE0, and r²SCAN more so, tend to spread a hole or an extra electron too widely, which makes such ions too stable. An anion counts only if it holds its electron, in ωB97M-V and at its own structure, since the energy of one that doesn't depends on the basis.", "CCSD(T)": "On BHandHLYP's determinant of the same state, in x2c-QZVPPall with diffuse s to f functions (on H, x2c-TZVPPall with diffuse s and p). The empty orbitals are cut to the natural ones with fillings over about 10⁻⁴, and MP2 adds the rest. The valence is correlated, with the outer core of groups 1 to 12 and the filled d shell of groups 13 and 14. It isn't extrapolated to a complete basis.", "shared_terms": "Every method's value includes the same spin–orbit shift, from two-component X2C with Boettger's screening, in a split-valence basis, with 30% exact and 70% non-collinear Slater exchange, whose spin part is scaled where a transition metal's spin would otherwise change. In tests that scaling itself lowered a state by up to 0.14 eV (2% of an ionisation energy), and which states had it isn't recorded. The shift can also miss much of a degenerate level's lowering, which matters most in small radicals of heavy metals. Adiabatic values and thresholds are for 0 K, with the same unscaled zero-point energies. Vertical ones have none. An affinity is positive where the anion lies below the neutral.", "neutrals_whose_search_was_refined_in_PBE0-D3(BJ)_in_dft": ["CH3"]}, "checks_against_measurements": ["On 24 measured vertical ionisation energies of transition metals' compounds (d⁰ and d¹⁰ halides and oxides, metallocenes and two carbonyls), ωB97M-V is off by a mean of 0.22 eV (2.3%), which passes the limit of 5% that was set beforehand, as do its trends. It had no case like this one, so this counts as unchecked.", "On 23 measured adiabatic ionisation energies of transition metals' compounds (small oxides, carbonyls, Cp compounds and three monofluorides), ωB97M-V is off by a mean of 0.22 eV (2.9%), which passes the limit of 5% that was set beforehand, as do its trends. It had no case like this one, so this counts as unchecked.", "On 36 measured adiabatic electron affinities of transition metals' compounds (mostly oxides and carbonyls, with only two halides), ωB97M-V is off by a mean of 0.20 eV (9.8%), which passes the limit of 12% that was set beforehand, as do its trends. It had no case like this one, so this counts as unchecked.", "On 14 measured vertical detachment energies (two thirds of them of metal halides' closed-shell anions), ωB97M-V is off by a mean of 0.13 eV (2.7%), but that is too few to judge. It gave no value for 1 more. Its mean signed error is -2.0%, and its largest is 0.22 eV. Its differences between related molecules are 17% off, and 5 of the 5 that are clearly not zero have the right sign. The other methods' mean errors are PBE0-D3(BJ) 11.1% on 14, r²SCAN-D4 15.0% on 14, B2GP-PLYP-D3(BJ) 5.4% on 14, CCSD(T) 1.2% on 14.", "On 16 measured thresholds of dissociative ionisation (of halomethanes, three hydrides and three carbonyls), ωB97M-V is off by a mean of 0.25 eV (2.1%), which passes the limit of 3% that was set beforehand, as do its trends. It had no case like this one, so this counts as unchecked.", "Vertical affinities and the other thresholds have no check of their own."], "check_of_the_search": "120 of these molecules, of up to 25 atoms, were drawn at random and calculated again from other starts, with twice the search. Of 63 main-group ones, 59 kept their ionisation energies and adiabatic affinity within 0.05 eV (about 0.5% of an ionisation energy), and in 1 a value changed by over 0.2 eV or only one search found the ion. Of 57 with a transition metal, 54 kept their ionisation energies and adiabatic affinity within 0.05 eV (about 0.5% of an ionisation energy), and in none a value changed by over 0.2 eV or only one search found the ion.", "check_in_a_second_code": "Psi4 1.11 repeated ωB97M-V's single points for 56 small molecules drawn at random, from its own first guess and with no search for the electronic state. Of 99 adiabatic ionisation energies and affinities, 88 agree within 0.02 eV (about 0.2% of an ionisation energy, or 1% of an affinity), and 9 differ by over 0.1 eV. In 8 of those Psi4's total energies are the higher, as they would be if it stopped in a higher state. The median difference is 0.3 meV. ", "doubts": ["Some of these results are doubtful; see the notes after them."], "ionisation": {"vertical_ionisation_energy": {"eV": {"ωB97M-V": 7.2, "PBE0-D3(BJ)": 7.24, "r²SCAN-D4": 7.26, "B2GP-PLYP-D3(BJ)": 7.33, "CCSD(T)": 7.29}, "agreement": "They agree on its sign, and span 0.13 eV (2% of ωB97M-V's).", "of_which_eV": {"spin–orbit": 0.0}}, "adiabatic_ionisation_energy": {"eV": {"ωB97M-V": 6.38, "PBE0-D3(BJ)": 6.32, "r²SCAN-D4": 6.29, "B2GP-PLYP-D3(BJ)": 6.28, "CCSD(T)": 6.33}, "agreement": "They agree on its sign, and span 0.10 eV (2% of ωB97M-V's).", "of_which_eV": {"zero-point": 0.04, "spin–orbit": 0.0}}, "the_ion's_relaxation_from_the_neutral's_structure_in_ωB97M-V_eV": -0.86, "the_orbital_that_is_emptied_in_ωB97M-V": {"percent_on": {"Mo 4d": 46, "Mo 5s": 39, "N 2p": 7}, "rms_radius_Å": 1.7, "without_that_electron_it_is_a": "triplet"}}, "attachment": {"vertical_electron_affinity": {"eV": {"ωB97M-V": 0.85, "PBE0-D3(BJ)": 0.58, "r²SCAN-D4": 0.55, "B2GP-PLYP-D3(BJ)": 0.74, "CCSD(T)": 0.86}, "agreement": "They agree on its sign, and span 0.31 eV (36% of ωB97M-V's).", "of_which_eV": {"spin–orbit": 0.01}}, "adiabatic_electron_affinity": {"eV": {"ωB97M-V": 0.94, "PBE0-D3(BJ)": 0.65, "r²SCAN-D4": 0.6, "B2GP-PLYP-D3(BJ)": 0.86, "CCSD(T)": 0.97}, "agreement": "They agree on its sign, and span 0.37 eV (39% of ωB97M-V's).", "of_which_eV": {"zero-point": 0.05, "spin–orbit": 0.01}}, "anion's_vertical_detachment_energy": {"eV": {"ωB97M-V": 0.95, "PBE0-D3(BJ)": 0.65, "r²SCAN-D4": 0.59, "B2GP-PLYP-D3(BJ)": 0.87, "CCSD(T)": 0.94}, "agreement": "They agree on its sign, and span 0.36 eV (38% of ωB97M-V's).", "of_which_eV": {"spin–orbit": 0.01}}, "the_ion's_relaxation_from_the_neutral's_structure_in_ωB97M-V_eV": -0.05, "the_extra_electron's_orbital_in_the_relaxed_anion_in_ωB97M-V": {"percent_on": {"Mo 5s": 60, "Mo 4d": 34}, "rms_radius_Å": 2.2, "without_that_electron_it_is_a": "quartet"}}, "breaking": {"a_threshold_is": "The least energy that an electron has to bring, for two parts at rest in their lowest forms. An ion can appear later than that, since no barrier or rate of breaking is calculated, and attachment happens only at the molecule's resonances, which aren't calculated either. A negative threshold means that the step gives out energy. To break a bond into neutrals or an ion pair, an electron usually has to excite the molecule first, which can take several eV more than the energy given. Only the breaks that are listed were calculated, and another, such as one within a ligand or the loss of H2 or HX, may need less.", "breaks": [{"parts": [{"species": "MoMe", "name": "methylmolybdenum", "spins": {"MoMe": "sextet", "MoMe⁺": "quintet", "MoMe⁻": "quintet"}, "in_ωB97M-V_eV": {"adiabatic ionisation energy": 7.16, "adiabatic electron affinity": 0.58}}, {"species": "NtBu", "name": "tert-butylnitrene", "spins": {"NtBu": "triplet", "NtBu⁺": "doublet", "NtBu⁻": "doublet"}, "in_ωB97M-V_eV": {"adiabatic ionisation energy, to NtBu⁺ (rearranged)": 6.0, "adiabatic electron affinity": 0.28}, "notes": ["NtBu⁺ has 1 stretched or broken C–C bond (2.60 Å) and 1 new C–N contact at a bonding distance (1.42 Å)."]}], "thresholds": [{"bond dissociation energy at 0 K": "Mo(NtBu)Me → MoMe + NtBu", "eV": {"ωB97M-V": 4.12, "PBE0-D3(BJ)": 4.01, "r²SCAN-D4": 4.05, "B2GP-PLYP-D3(BJ)": 4.45, "CCSD(T)": 4.47}, "agreement": "They agree on its sign, and span 0.46 eV (11% of ωB97M-V's).", "of_which_eV": {"zero-point": -0.1, "spin–orbit": 0.0}}, {"dissociative ionisation": "e⁻ + Mo(NtBu)Me → MoMe⁺ + NtBu + 2 e⁻", "eV": {"ωB97M-V": 11.27, "PBE0-D3(BJ)": 11.36, "r²SCAN-D4": 11.6, "B2GP-PLYP-D3(BJ)": 11.7, "CCSD(T)": 11.83}, "agreement": "They agree on its sign, and span 0.56 eV (5% of ωB97M-V's).", "of_which_eV": {"zero-point": -0.1, "spin–orbit": 0.0}, "dissociation_energy_of_Mo(NtBu)Me⁺_into_these_in_ωB97M-V_eV": 4.89}, {"dissociative ionisation": "e⁻ + Mo(NtBu)Me → MoMe + NtBu⁺ (rearranged) + 2 e⁻", "eV": {"ωB97M-V": 10.12, "PBE0-D3(BJ)": 9.94, "r²SCAN-D4": 9.95, "B2GP-PLYP-D3(BJ)": 10.46, "CCSD(T)": 10.62}, "agreement": "They agree on its sign, and span 0.68 eV (7% of ωB97M-V's).", "of_which_eV": {"zero-point": -0.09, "spin–orbit": 0.0}, "dissociation_energy_of_Mo(NtBu)Me⁺_into_these_in_ωB97M-V_eV": 3.74}, {"dissociative attachment": "e⁻ + Mo(NtBu)Me → MoMe⁻ + NtBu", "eV": {"ωB97M-V": 3.53, "PBE0-D3(BJ)": 3.66, "r²SCAN-D4": 3.69, "B2GP-PLYP-D3(BJ)": 4.0, "CCSD(T)": 3.84}, "agreement": "They agree on its sign, and span 0.47 eV (13% of ωB97M-V's).", "of_which_eV": {"zero-point": -0.12, "spin–orbit": 0.0}, "dissociation_energy_of_Mo(NtBu)Me⁻_into_these_in_ωB97M-V_eV": 4.47}, {"dissociative attachment": "e⁻ + Mo(NtBu)Me → MoMe + NtBu⁻", "eV": {"ωB97M-V": 3.84, "PBE0-D3(BJ)": 3.81, "r²SCAN-D4": 3.76, "B2GP-PLYP-D3(BJ)": 4.21, "CCSD(T)": 4.15}, "agreement": "They agree on its sign, and span 0.45 eV (12% of ωB97M-V's).", "of_which_eV": {"zero-point": -0.18, "spin–orbit": 0.0}, "dissociation_energy_of_Mo(NtBu)Me⁻_into_these_in_ωB97M-V_eV": 4.78}, {"ion pair": "e⁻ + Mo(NtBu)Me → MoMe⁻ + NtBu⁺ (rearranged) + e⁻", "eV": {"ωB97M-V": 9.54, "PBE0-D3(BJ)": 9.58, "r²SCAN-D4": 9.6, "B2GP-PLYP-D3(BJ)": 10.01, "CCSD(T)": 9.99}, "agreement": "They agree on its sign, and span 0.47 eV (5% of ωB97M-V's).", "of_which_eV": {"zero-point": -0.12, "spin–orbit": 0.0}}]}, {"parts": [{"species": "Mo(NtBu)", "name": "(tert-butylimido)molybdenum", "spins": {"Mo(NtBu)": "triplet", "Mo(NtBu)⁺": "quartet", "Mo(NtBu)⁻": "quartet"}, "in_ωB97M-V_eV": {"adiabatic ionisation energy": 5.99, "adiabatic electron affinity": 0.8}}, {"species": "CH3", "name": "methyl radical", "spins": {"CH3": "doublet", "CH3⁺": "singlet", "CH3⁻": "singlet"}, "in_ωB97M-V_eV": {"adiabatic ionisation energy": 9.74, "adiabatic electron affinity": 0.05}}], "thresholds": [{"bond dissociation energy at 0 K": "Mo(NtBu)Me → Mo(NtBu) + CH3", "eV": {"ωB97M-V": 2.85, "PBE0-D3(BJ)": 3.09, "r²SCAN-D4": 3.13, "B2GP-PLYP-D3(BJ)": 2.83, "CCSD(T)": 2.75}, "agreement": "They agree on its sign, and span 0.38 eV (13% of ωB97M-V's).", "of_which_eV": {"zero-point": -0.11, "spin–orbit": -0.01}}, {"dissociative ionisation": "e⁻ + Mo(NtBu)Me → Mo(NtBu)⁺ + CH3 + 2 e⁻", "eV": {"ωB97M-V": 8.84, "PBE0-D3(BJ)": 8.75, "r²SCAN-D4": 8.64, "B2GP-PLYP-D3(BJ)": 8.83, "CCSD(T)": 8.79}, "agreement": "They agree on its sign, and span 0.20 eV (2% of ωB97M-V's).", "of_which_eV": {"zero-point": -0.11, "spin–orbit": 0.0}, "dissociation_energy_of_Mo(NtBu)Me⁺_into_these_in_ωB97M-V_eV": 2.46}, {"dissociative ionisation": "e⁻ + Mo(NtBu)Me → Mo(NtBu) + CH3⁺ + 2 e⁻", "eV": {"ωB97M-V": 12.59, "PBE0-D3(BJ)": 13.08, "r²SCAN-D4": 13.28, "B2GP-PLYP-D3(BJ)": 12.6, "CCSD(T)": 12.56}, "agreement": "They agree on its sign, and span 0.72 eV (6% of ωB97M-V's).", "of_which_eV": {"zero-point": -0.07, "spin–orbit": -0.01}, "dissociation_energy_of_Mo(NtBu)Me⁺_into_these_in_ωB97M-V_eV": 6.21}, {"dissociative attachment": "e⁻ + Mo(NtBu)Me → Mo(NtBu)⁻ + CH3", "eV": {"ωB97M-V": 2.06, "PBE0-D3(BJ)": 2.23, "r²SCAN-D4": 2.11, "B2GP-PLYP-D3(BJ)": 2.21, "CCSD(T)": 1.98}, "agreement": "They agree on its sign, and span 0.25 eV (12% of ωB97M-V's).", "of_which_eV": {"zero-point": -0.15, "spin–orbit": -0.01}, "dissociation_energy_of_Mo(NtBu)Me⁻_into_these_in_ωB97M-V_eV": 3.0}, {"dissociative attachment": "e⁻ + Mo(NtBu)Me → Mo(NtBu) + CH3⁻", "eV": {"ωB97M-V": 2.8, "PBE0-D3(BJ)": 3.16, "r²SCAN-D4": 3.26, "B2GP-PLYP-D3(BJ)": 2.88, "CCSD(T)": 2.7}, "agreement": "They agree on its sign, and span 0.56 eV (20% of ωB97M-V's).", "of_which_eV": {"zero-point": -0.14, "spin–orbit": -0.01}, "dissociation_energy_of_Mo(NtBu)Me⁻_into_these_in_ωB97M-V_eV": 3.74}, {"ion pair": "e⁻ + Mo(NtBu)Me → Mo(NtBu)⁺ + CH3⁻ + e⁻", "eV": {"ωB97M-V": 8.79, "PBE0-D3(BJ)": 8.82, "r²SCAN-D4": 8.77, "B2GP-PLYP-D3(BJ)": 8.88, "CCSD(T)": 8.74}, "agreement": "They agree on its sign, and span 0.14 eV (2% of ωB97M-V's).", "of_which_eV": {"zero-point": -0.14, "spin–orbit": 0.0}}]}], "notes": ["In ωB97M-V the lowest dissociative ionisation here is e⁻ + Mo(NtBu)Me → Mo(NtBu)⁺ + CH3 + 2 e⁻, at 8.84 eV. It's the lowest in the other methods too.", "In ωB97M-V the lowest dissociative attachment here is e⁻ + Mo(NtBu)Me → Mo(NtBu)⁻ + CH3, at 2.06 eV. It's the lowest in the other methods too."]}, "structures": [{"species": "Mo(NtBu)Me", "spin": "quartet", "⟨S²⟩_in_ωB97M-V": 3.8, "spins_relaxed": ["doublet", "quartet"], "starts_relaxed": {"by the learned potential": 66, "by DFT": 4}, "in_ωB97X-D3(BJ)": {"parts": [{"part": "Mo", "count": 1, "Hirshfeld_charge_e": 0.48, "Hirshfeld_spin": 3.0}, {"part": "NtBu", "count": 1, "distances_Å": {"Mo–N": 1.723}, "Hirshfeld_charge_e": -0.23, "Hirshfeld_spin": -0.06}, {"part": "Me", "count": 1, "distances_Å": {"Mo–C": 2.159}, "Hirshfeld_charge_e": -0.26, "Hirshfeld_spin": 0.07}], "angles_degrees": {"C–Mo–N": [133]}, "zero_point_energy_eV": 4.377, "atoms_Å": "Mo 0.000 0.000 0.000; C 1.576 2.624 -1.707; C 0.206 2.131 -2.194; C -0.838 3.251 -2.084; C 0.299 1.623 -3.639; N -0.244 1.025 -1.363; H 1.936 3.461 -2.327; H 2.317 1.810 -1.759; H 1.513 2.966 -0.662; H -0.920 3.599 -1.043; H -1.826 2.888 -2.406; H -0.553 4.107 -2.717; H -0.679 1.248 -3.977; H 0.617 2.434 -4.314; H 1.028 0.802 -3.711; C 1.549 -0.101 1.501; H 2.032 -1.099 1.509; H 1.133 0.055 2.517; H 2.349 0.646 1.360"}}, {"species": "Mo(NtBu)Me⁺", "spin": "triplet", "⟨S²⟩_in_ωB97M-V": 2.05, "spins_relaxed": ["singlet", "triplet", "quintet"], "electronic_energies_of_other_low_spins_over_this_one_eV": {"singlet": {"ωB97M-V": 0.37, "PBE0-D3(BJ)": 0.4, "r²SCAN-D4": 0.32, "B2GP-PLYP-D3(BJ)": 0.07, "note": "This is a mixture of spins (⟨S²⟩ is 1.00 in ωB97M-V), so the pure singlet's gap may differ much. It's probably about twice as large."}}, "starts_relaxed": {"by the learned potential": 52, "by DFT": 7}, "in_ωB97X-D3(BJ)": {"parts": [{"part": "Mo", "count": 1, "Hirshfeld_charge_e": 0.9, "Hirshfeld_spin": 2.1}, {"part": "NtBu", "count": 1, "distances_Å": {"Mo–N": 1.657}, "Hirshfeld_charge_e": 0.14, "Hirshfeld_spin": -0.15}, {"part": "Me", "count": 1, "distances_Å": {"Mo–C": 2.069}, "Hirshfeld_charge_e": -0.04, "Hirshfeld_spin": 0.06}], "angles_degrees": {"C–Mo–N": [100]}, "zero_point_energy_eV": 4.417, "atoms_Å": "Mo 0.000 0.000 0.000; C 1.933 2.898 -1.514; C 0.593 2.325 -1.990; C -0.538 3.354 -1.880; C 0.693 1.735 -3.402; N 0.261 1.223 -1.087; H 2.220 3.732 -2.171; H 2.725 2.136 -1.557; H 1.856 3.279 -0.486; H -0.627 3.736 -0.852; H -1.501 2.919 -2.188; H -0.317 4.202 -2.544; H -0.264 1.292 -3.715; H 0.948 2.539 -4.108; H 1.480 0.968 -3.455; C 1.713 0.174 1.148; H 1.583 -0.629 1.906; H 1.797 1.141 1.670; H 2.640 -0.019 0.585"}}, {"species": "Mo(NtBu)Me⁻", "spin": "triplet", "⟨S²⟩_in_ωB97M-V": 2.06, "spins_relaxed": ["singlet", "triplet", "quintet"], "electronic_energies_of_other_low_spins_over_this_one_eV": {"singlet": {"ωB97M-V": 0.41, "PBE0-D3(BJ)": 0.3, "r²SCAN-D4": 0.11, "B2GP-PLYP-D3(BJ)": 0.19, "note": "This is a mixture of spins (⟨S²⟩ is 1.00 in ωB97M-V), so the pure singlet's gap may differ much. It's probably about twice as large."}, "quintet": {"ωB97M-V": 0.44, "PBE0-D3(BJ)": 0.17, "r²SCAN-D4": 0.07, "B2GP-PLYP-D3(BJ)": 0.43}}, "starts_relaxed": {"by the learned potential": 72, "by DFT": 7}, "in_ωB97X-D3(BJ)": {"parts": [{"part": "Mo", "count": 1, "Hirshfeld_charge_e": -0.04, "Hirshfeld_spin": 2.06}, {"part": "NtBu", "count": 1, "distances_Å": {"Mo–N": 1.743}, "Hirshfeld_charge_e": -0.53, "Hirshfeld_spin": -0.08}, {"part": "Me", "count": 1, "distances_Å": {"Mo–C": 2.19}, "Hirshfeld_charge_e": -0.42, "Hirshfeld_spin": 0.02}], "angles_degrees": {"C–Mo–N": [142]}, "zero_point_energy_eV": 4.332, "atoms_Å": "Mo 0.000 0.000 0.000; C 1.416 2.696 -1.906; C 0.046 2.105 -2.277; C -1.039 3.186 -2.153; C 0.084 1.564 -3.715; N -0.285 1.017 -1.386; H 1.695 3.531 -2.576; H 2.188 1.913 -1.966; H 1.395 3.062 -0.867; H -1.081 3.553 -1.115; H -2.024 2.757 -2.397; H -0.843 4.039 -2.829; H -0.891 1.121 -3.974; H 0.321 2.361 -4.443; H 0.844 0.770 -3.793; C 1.401 -0.324 1.651; H 1.766 -1.374 1.590; H 0.836 -0.234 2.605; H 2.285 0.335 1.721"}}], "notes_on_the_results": {"doubts": ["ωB97M-V is 0.56 eV from CCSD(T) for e⁻ + Mo(NtBu)Me → MoMe⁺ + NtBu + 2 e⁻ (and over 0.35 eV for 3 more thresholds), so the main value is unsure.", "CCSD(T) is unsure, since its triples move it by 0.69 eV for e⁻ + Mo(NtBu)Me → MoMe⁺ + NtBu + 2 e⁻ (and over 0.6 eV for 1 more threshold).", "In the reference determinant of B2GP-PLYP-D3(BJ), Mo(NtBu)Me⁺ is a mixture of spins (⟨S²⟩ is 2.30, against 2.00 for a pure triplet), which makes B2GP-PLYP-D3(BJ) less sure.", "In the reference determinant of B2GP-PLYP-D3(BJ), Mo(NtBu)Me⁻ is a mixture of spins (⟨S²⟩ is 2.35, against 2.00 for a pure triplet), which makes B2GP-PLYP-D3(BJ) less sure.", "In the reference determinant of B2GP-PLYP-D3(BJ), MoMe⁻ is a mixture of spins (⟨S²⟩ is 6.60, against 6.00 for a pure quintet), which makes B2GP-PLYP-D3(BJ) less sure.", "The methods disagree on the spin of Mo(NtBu): the quintet is lower in PBE0-D3(BJ) and r²SCAN-D4, by up to 0.35 eV. The relaxed Mo(NtBu) is taken as the triplet in every method.", "In the reference determinant of CCSD(T), Mo(NtBu) is a mixture of spins (⟨S²⟩ is 2.23, against 2.00 for a pure triplet), which makes CCSD(T) and B2GP-PLYP-D3(BJ) less sure.", "In the reference determinant of B2GP-PLYP-D3(BJ), Mo(NtBu)⁺ is a mixture of spins (⟨S²⟩ is 4.16, against 3.75 for a pure quartet), which makes B2GP-PLYP-D3(BJ) less sure.", "In the reference determinant of B2GP-PLYP-D3(BJ), Mo(NtBu)⁻ is a mixture of spins (⟨S²⟩ is 4.26, against 3.75 for a pure quartet), which makes B2GP-PLYP-D3(BJ) less sure.", "In the reference determinant of B2GP-PLYP-D3(BJ), Mo(NtBu)Me⁺ at the neutral's structure is a mixture of spins (⟨S²⟩ is 2.36, against 2.00 for a pure triplet), which makes B2GP-PLYP-D3(BJ) less sure.", "In the reference determinant of B2GP-PLYP-D3(BJ), Mo(NtBu)Me⁻ at the neutral's structure is a mixture of spins (⟨S²⟩ is 2.41, against 2.00 for a pure triplet), which makes B2GP-PLYP-D3(BJ) less sure."]}, "run_times": ["search over shapes, conformers and spins, with the learned potential OrbMol-v2, 4 runs (5 to 19 atoms): 14 to 76 s each on 4 vCPUs (AMD EPYC, Intel Xeon).", "ωB97X-D3(BJ) relaxations of a neutral species, with its vibrations, and its single points in four functionals and with spin–orbit coupling, and its ions at that structure, its Hartree–Fock orbitals and its dipole in small fields, in PySCF, 2 runs (15 to 19 atoms): 1,207 to 2,352 s each on 8 vCPUs (AMD EPYC, Intel Xeon).", "CCSD(T) in a quadruple-zeta basis, in PySCF, 6 runs (19 atoms): 6,232 to 14,971 s each on 32 vCPUs (AMD EPYC, Intel Xeon).", "search over the ions' shapes, conformers and spins, with the learned potential OrbMol-v2, 5 runs (4 to 19 atoms): 24 to 193 s each on 4 vCPUs (AMD EPYC).", "ωB97X-D3(BJ) relaxations of a cation, with its vibrations, and its single points in four functionals and with spin–orbit coupling, in PySCF, 2 runs (15 to 19 atoms): 643 to 2,032 s each on 8 vCPUs (AMD EPYC, Intel Xeon).", "ωB97X-D3(BJ) relaxations of an anion, with its vibrations, and its single points in four functionals and with spin–orbit coupling, in PySCF, 2 runs (15 to 19 atoms): 1,260 to 2,649 s each on 8 vCPUs (AMD EPYC).", "ωB97X-D3(BJ) relaxations of a neutral species, with its vibrations, and its single points in four functionals and with spin–orbit coupling, and its ions at that structure, its Hartree–Fock orbitals and its dipole in small fields, in PySCF, 3 runs (4 to 14 atoms): 35 to 732 s each on 4 vCPUs (AMD EPYC).", "CCSD(T) in a quadruple-zeta basis, in PySCF, 9 runs (5 to 14 atoms): 94 to 909 s each on 8 vCPUs (AMD EPYC, Intel Xeon).", "ωB97X-D3(BJ) relaxations of a cation, with its vibrations, and its single points in four functionals and with spin–orbit coupling, in PySCF, 3 runs (4 to 14 atoms): 17 to 588 s each on 4 vCPUs (AMD EPYC).", "ωB97X-D3(BJ) relaxations of an anion, with its vibrations, and its single points in four functionals and with spin–orbit coupling, in PySCF, 3 runs (4 to 14 atoms): 29 to 656 s each on 4 vCPUs (AMD EPYC).", "CCSD(T) in a quadruple-zeta basis, in PySCF, 6 runs (15 atoms): 3,464 to 8,628 s each on 16 vCPUs (AMD EPYC, Intel Xeon).", "CCSD(T) in a quadruple-zeta basis, in PySCF, 3 runs (4 atoms): 9 to 14 s each on 4 vCPUs (AMD EPYC)."]}